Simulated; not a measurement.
{"material": "amorphous Ge₂₀Te₅₃Se₂₇", "family": "infrared chalcogenide glasses", "design": {"base": "Te", "second": "Ge", "second_percent": 20, "third": "Se", "third_percent": 27, "fourth": null, "fourth_percent": 0}, "nominal_atomic_percent": {"Ge": 20.0, "Se": 27.0, "Te": 53.0}, "method": "One cell of this glass, which learned potentials quenched from the melt and DFT then relaxed. One cell's values scatter about the glass's. The melts were cooled under a load, which was chosen to bring six trial glasses near their measured densities. So fast a quench leaves more disorder than a real glass has, and the composition may really crystallise or unmix. VASP then calculated the cells in r²SCAN+rVV10 at one k-point, without spin. A cell counts as relaxed if no force is over 0.15 eV/Å. A learned potential proposes how the ions follow a strain or a field, and directions in which it slides are pinned. That can leave one cell's modulus a fifth too high. The moduli are Voigt's averages, an upper bound. Neighbours are counted within 0.4 Å of the sum of their covalent radii but not across four-membered rings, and their means are over the atoms. The mean bond length averages each kind of bond's median. The formation energy is from the elements' crystals and molecules, whose runs had their own cutoff and k-meshes, with no correction. The electrons' responses are plain r²SCAN's. The spectrum is of independent electrons on a finer mesh, with the empty bands raised by HSE06's shift. Tauc's line is fitted where α is 100,000 to 400,000 per cm. The index is at 1550 nm, from that spectrum alone. The index leaves out the defects' absorption, below the Tauc gap or under 0.25 eV in r²SCAN. A nearly gapless cell's index can be a fifth from the others'.", "check_against_measurements": {"summary": "Against measurements on chalcogenide films and glasses, this method's mean error, and its root-mean-square error in a change, were: density 3% low and 4% (32 cases, and 1 with no value); Young's modulus 14% low and 20% (32 cases); index 7% high and 11% (18 cases); dielectric constant κ 4% high and 24% (8 cases, and 2 with no value); Tauc gap 22% low and 29% (27 cases). Over amorphous materials of all sorts, they were 1% high and 2% for 50 bond lengths, and 1% high and 13% for 53 coordination numbers. Between like materials the Tauc gap did no better than predicting no change. There were too few cases to judge dielectric constant κ. No formation energy or thermal conductivity was compared.", "properties": {"density": {"bar": "met", "least_change_taken_as_resolved": "10%"}, "Young's modulus": {"bar": "missed, with an error in a change of 20%, against a bar of 13% and 44% for predicting no change", "least_change_taken_as_resolved": "22%"}, "refractive index": {"bar": "missed, with an error in a change of 11%, against a bar of 3.5% and 22% for predicting no change", "least_change_taken_as_resolved": "13%"}, "mean bond length": {"bar": "missed, with an error in a change of 2.7% among films, against a bar of 2% and 22% for predicting no change", "least_change_taken_as_resolved": "4%"}, "mean coordination number": {"bar": "missed, with an error in a change of 13% (15% among films), against a bar of 10% and 69% for predicting no change", "least_change_taken_as_resolved": "17%"}}, "failed": {"Tauc gap, between like materials": "an error in a change of 29%, against a bar of 9% and 24% for predicting no change"}}, "atoms_in_the_cell": {"Ge": 20, "Se": 27, "Te": 53}, "density_g_per_cm3": 5.144, "youngs_modulus_gpa": 20.659, "mean_coordination": 2.54, "mean_bond_length_angstrom": 2.62, "formation_energy_ev_per_atom": -0.014, "bulk_modulus_gpa": 16.668, "shear_modulus_gpa": 7.986, "failures": [], "structure_from_the_learned_potential": {"cubic_cell_side_angstrom": 14.869, "positions_angstrom": {"Ge": [[8.928, 0.658, 9.963], [8.821, 8.288, 9.162], [0.19, 14.084, 7.132], [10.114, 10.706, 3.587], [3.585, 2.526, 9.269], [8.699, 1.751, 7.729], [5.649, 14.327, 8.744], [8.775, 11.041, 0.039], [7.837, 13.04, 6.133], [4.131, 1.58, 1.044], [10.687, 3.721, 6.221], [13.7, 10.705, 8.749], [12.576, 0.787, 10.211], [7.527, 7.657, 14.172], [8.341, 13.665, 2.535], [1.788, 0.123, 3.72], [9.666, 2.125, 1.513], [3.542, 3.322, 13.018], [6.412, 10.33, 9.188], [11.007, 9.575, 6.421]], "Se": [[5.414, 0.289, 14.442], [10.316, 4.723, 4.077], [2.006, 9.115, 2.831], [8.546, 3.747, 0.237], [8.87, 10.317, 5.62], [10.647, 7.641, 7.719], [7.693, 13.135, 0.315], [7.161, 14.037, 10.545], [11.775, 11.48, 7.591], [11.511, 3.0, 2.806], [6.563, 8.121, 8.27], [8.007, 1.105, 2.888], [10.818, 11.538, 13.891], [3.879, 14.701, 2.641], [5.044, 3.64, 1.84], [3.484, 0.106, 9.497], [12.725, 4.494, 7.13], [10.688, 0.384, 0.256], [6.751, 12.676, 3.963], [0.695, 2.039, 2.944], [0.777, 12.053, 8.238], [8.724, 4.111, 7.56], [7.481, 9.867, 13.303], [8.718, 10.621, 9.728], [2.226, 2.288, 14.71], [8.659, 9.693, 2.015], [10.567, 12.97, 3.105]], "Te": [[1.456, 5.687, 7.829], [13.603, 5.201, 0.884], [3.691, 8.721, 6.526], [13.412, 13.997, 5.104], [1.771, 3.237, 11.066], [4.216, 11.484, 0.028], [3.998, 5.762, 13.702], [7.105, 6.757, 5.272], [12.624, 6.466, 11.833], [9.251, 6.45, 10.883], [1.113, 8.98, 5.205], [1.986, 9.039, 9.473], [3.596, 11.109, 3.136], [3.281, 8.985, 14.265], [14.407, 9.559, 0.1], [10.062, 7.351, 0.116], [14.803, 5.742, 4.704], [6.458, 0.833, 6.681], [5.668, 1.973, 12.335], [14.092, 3.02, 5.163], [5.913, 7.569, 1.368], [7.716, 5.89, 2.747], [13.507, 12.129, 0.169], [4.321, 12.451, 12.163], [11.466, 3.132, 10.181], [14.547, 1.275, 8.616], [5.516, 2.967, 4.284], [13.738, 2.545, 13.932], [14.32, 8.25, 8.254], [0.947, 9.741, 12.543], [5.372, 9.148, 4.361], [2.575, 14.812, 6.209], [5.474, 12.048, 7.353], [4.756, 5.118, 5.732], [9.311, 2.45, 11.786], [0.027, 6.084, 13.394], [0.444, 12.744, 3.573], [1.17, 5.669, 2.264], [5.827, 3.611, 9.8], [13.29, 11.032, 11.34], [11.508, 9.127, 12.664], [13.503, 0.045, 12.563], [12.24, 9.276, 4.127], [10.659, 4.906, 13.812], [1.347, 13.862, 12.205], [10.827, 13.797, 9.847], [13.016, 0.957, 1.261], [10.642, 1.104, 6.163], [2.229, 6.155, 10.503], [4.637, 9.892, 11.107], [2.309, 3.094, 7.031], [1.12, 13.504, 0.057], [6.646, 6.136, 12.226]]}}, "structure_relaxed_by_dft": {"cubic_cell_side_angstrom": 14.949, "positions_angstrom": {"Ge": [[8.956, 0.636, 9.972], [8.865, 8.356, 9.095], [0.056, 14.094, 7.245], [10.226, 10.819, 3.5], [3.613, 2.433, 9.308], [8.737, 1.739, 7.748], [5.659, 14.358, 8.742], [8.893, 11.155, 14.922], [7.926, 13.148, 6.15], [4.147, 1.566, 1.132], [10.663, 3.781, 6.231], [13.769, 10.638, 8.834], [12.666, 0.695, 10.403], [7.612, 7.79, 14.145], [8.428, 13.768, 2.483], [1.745, 0.11, 3.8], [9.67, 2.21, 1.519], [3.685, 3.254, 13.165], [6.43, 10.389, 9.115], [11.076, 9.61, 6.392]], "Se": [[5.282, 0.155, 14.58], [10.252, 4.852, 4.132], [1.975, 9.114, 2.88], [8.508, 3.827, 0.224], [8.993, 10.461, 5.547], [10.625, 7.628, 7.604], [7.699, 13.182, 0.298], [7.237, 13.982, 10.462], [11.785, 11.412, 7.759], [11.474, 3.111, 2.85], [6.565, 8.139, 8.334], [8.026, 1.112, 2.882], [10.912, 11.718, 13.906], [3.917, 14.848, 2.835], [5.256, 3.558, 1.852], [3.523, 0.008, 9.59], [12.732, 4.493, 7.135], [10.7, 0.526, 0.203], [6.897, 12.717, 3.943], [0.628, 1.983, 3.005], [0.723, 12.035, 8.29], [8.774, 4.104, 7.704], [7.587, 10.007, 13.286], [8.75, 10.739, 9.487], [2.259, 2.335, 14.856], [8.785, 9.773, 1.933], [10.681, 13.077, 2.953]], "Te": [[1.678, 5.662, 7.934], [13.783, 5.303, 0.88], [3.683, 8.783, 6.516], [13.395, 14.021, 5.174], [1.877, 3.187, 11.188], [4.198, 11.434, 0.018], [4.309, 5.617, 13.99], [7.037, 6.906, 5.188], [12.707, 6.529, 11.894], [9.322, 6.601, 10.863], [1.128, 9.0, 5.259], [1.994, 8.971, 9.553], [3.452, 11.229, 3.09], [3.279, 8.961, 14.269], [14.676, 9.845, 0.085], [10.116, 7.372, 0.112], [14.947, 5.747, 4.788], [6.48, 0.81, 6.706], [5.696, 1.755, 12.419], [14.108, 3.053, 5.247], [5.935, 7.765, 1.25], [7.684, 6.041, 2.666], [13.593, 12.341, 0.158], [4.467, 12.499, 12.255], [11.525, 3.029, 10.312], [14.644, 1.209, 8.816], [5.475, 3.122, 4.388], [13.86, 2.688, 14.293], [14.441, 8.179, 8.37], [0.994, 9.953, 12.565], [5.328, 9.363, 4.337], [2.436, 14.854, 6.328], [5.511, 12.109, 7.283], [4.608, 5.451, 5.474], [9.242, 2.479, 11.78], [0.06, 5.989, 13.319], [0.388, 12.807, 3.651], [1.221, 5.58, 2.332], [5.902, 3.417, 9.862], [13.355, 11.135, 11.41], [11.726, 9.169, 12.789], [13.669, 0.101, 12.772], [12.305, 9.35, 4.095], [10.602, 4.901, 13.908], [1.368, 14.022, 12.405], [10.872, 13.84, 10.071], [12.989, 0.992, 1.383], [10.632, 1.157, 6.08], [2.278, 6.095, 10.66], [4.734, 9.984, 11.087], [2.129, 2.916, 7.177], [1.205, 13.643, 0.176], [6.759, 6.18, 12.254]]}}, "run_times": ["melt and quench on a learned NEP in LAMMPS, and an anneal on PET-MAD-S 1.6, 6 runs (100 atoms): 1,042 to 1,147 s each on 4 vCPUs (AMD EPYC).", "r²SCAN+rVV10 relaxation in VASP, 6 runs (100 atoms): 1,031 to 1,864 s each on 16 vCPUs (AMD EPYC, Intel Xeon).", "r²SCAN response to a field in VASP, 4 runs (100 atoms): 2,059 to 6,875 s each on 16 vCPUs (AMD EPYC).", "r²SCAN+rVV10 force constants in VASP, 4 runs (100 atoms): 828 to 1,121 s each on 16 vCPUs (AMD EPYC).", "r²SCAN+rVV10 elastic constants in VASP, 6 runs (100 atoms): 949 to 1,805 s each on 16 vCPUs (AMD EPYC).", "HSE06 levels in VASP, 4 runs (100 atoms): 276 to 388 s each on 16 vCPUs (AMD EPYC).", "r²SCAN optical spectrum in VASP, 4 runs (100 atoms): 406 to 1,507 s each on 16 vCPUs (AMD EPYC, Intel Xeon)."]}